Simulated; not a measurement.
{"formula": "ZrTi2ZnC", "space_group": "P4/mmm", "property": "Bader charges", "method": {"name": "r²SCAN, with Bader's analysis of the density", "program": "our DFT code", "known_error": "In our tests on over 100 crystals, our DFT code's and VASP's mean charges of an element differed by 0.01 e in the median, and by about 0.3 e at most, in perchlorates, where our DFT code's match a calculation with all the electrons."}, "notes": ["A Bader charge is not an oxidation state: in a salt it's usually smaller, and in an alloy it also counts how the atoms share the space.", "Our own script averages the atoms' charges, and gives any maximum of the density on a bond between two like atoms of a non-metal or metalloid to those atoms.", "Electrons between the atoms, as in an electride, count as an atom's unless the density has a maximum there."], "caution": "The crystal's structure or ground state is in some doubt; see the notes after the results.", "values": {"mean_charges_e": {"Zr": 1.44, "Ti": 1.26, "Zn": -1.55, "C": -2.42}, "mean_basin_volumes_Å3": {"Zr": 15.1, "Ti": 12.0, "Zn": 24.8, "C": 14.5}}, "structure": {"cell": {"a": 4.182, "c": 4.476}, "sites": [["Zr", "1a", 0, 0, 0], ["Ti", "2e", 0, 0.5, 0.5], ["Zn", "1c", 0.5, 0.5, 0], ["C", "1b", 0, 0, 0.5]], "relaxed_in": "r²SCAN", "starting_structure": "a calculated one from the Alexandria database"}, "ground_state": {"method": "r²SCAN", "program": "our DFT code", "energy_above_hull_meV_per_atom": 55, "magnetic_order": "antiferromagnetic", "kind_of_order_is_decided_in_this_method": false}, "notes_on_the_results": {"notes": ["The remaining notes are on the crystal's structure and ground state.", "The magnetic order is undecided, since the lowest states are too close to rank with confidence. Only some starts reach its moments, and DFT often gives such a metal moments that the real one lacks, so this one's may not be real."]}, "run_times": {"this_property": ["Our DFT code, r²SCAN single point with Bader charges (10 atoms, 576 k-points, spin-polarised): 44 s on 16 vCPUs (AMD EPYC)."]}}